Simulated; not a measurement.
{"material": "amorphous SiO₂/largely crystalline HfO₂ with an oxide layer of 75% Th and 25% Al", "family": "dipole layers between amorphous silica and largely crystalline hafnia", "design": {"dopant": "Th", "codopant": "Al", "share": 25}, "added_cations_1e14_per_cm2": {"Al": 1.81, "Th": 5.44}, "method": "Learned potentials made this structure. NEP89 quenched the two films, and PET-MAD relaxed them, and then, with every mass set to 25 u, melted the middle of the stack at 5000 K, held it at 3200 K for 4.5 ps, cooled it to 1400 K in 9 ps and then to 100 K, and relaxed it. r²SCAN at 500 eV (PAW, Γ point, dipole correction) then relaxed it for up to 12 steps, towards 0.12 eV/Å. Atoms tagged 0 stayed where the potentials put them, and those tagged 2 moved as one body. The undoped stacks' and crystalline oxides' values were calculated beforehand in the DFT code, with the same PAW files. A threshold shift is the vacuum step of a blank, which is the same stack with a layer of HfO₂, less this stack's.", "check_against_measurements": "This method missed its check: for six elements, differences between mean shifts were 0.32 V off, where 0.25 was allowed and predicting no change gives 0.44. That supports a large change's direction, and not its size. The other quantities are unchecked. Measured with Al alone, in other stacks: +40 mV for each 10¹⁴/cm² (Suarez-Segovia et al., IEEE Electron Device Letters), and +0.12 V for 0.56 nm of its oxide (Zheng et al., IEEE Transactions on Electron Devices, 2022). No measured shift was compared for Th.", "limits": "There is no silicon channel, gate metal or fixed charge, and the layer was put at the interface by hand. The potentials have no explicit long-range electrostatics. PET-MAD's energies favour large dipoles more than r²SCAN's do, so it probably exaggerates differences between layers. The slab's free faces can set its gap. The melt's height is fixed by an assumed volume for each oxide, which the added thickness mostly repeats.", "note": "This is one small glass. Its step scatters from glass to glass by 0.6 to 1.2 V, depending on the layer, so only the mean of many is a prediction. A state's shares are as the DFT code divides it among the atoms, and another division would give other shares.", "zero_of_the_shifts": "The blank only adds HfO₂ to HfO₂, which should shift nothing, yet its vacuum step lies 0.26 ± 0.05 V from that of the stack with no layer, for an unknown cause. So the zero of these shifts is unsure by about that much, and those from the blank were mostly more negative than the measured ones. This layer's mean shift is negative from the blank and positive from the stack with no layer, so the calculation doesn't show which way it moves a threshold.", "threshold_shift_of_all_cells_V": {"mean": -0.252, "standard_error": 0.064, "cells": 127, "mean_from_the_stack_with_no_layer": 0.019}, "r2SCAN": {"vacuum_step_hafnia_less_silica_eV": -0.496, "slab_gap_eV": 4.43, "highest_filled_state_shares": {"O": 0.96, "Si": 0.0, "Hf": 0.04, "Th": 0.0, "Al": 0.0}, "lowest_empty_state_shares": {"O": 0.56, "Si": 0.1, "Hf": 0.06, "Th": 0.28, "Al": 0.01}, "threshold_shift_V": -1.333, "largest_force_left_eV_per_angstrom": 0.102, "dopants": {"Al": {"effective_coordination_number": 3.98, "oxygen_bond_angstrom": 1.762, "share_of_its_oxygens_on_Si": 0.5, "share_of_its_oxygens_on_Hf": 0.12}, "Th": {"effective_coordination_number": 5.76, "oxygen_bond_angstrom": 2.351, "share_of_its_oxygens_on_Si": 0.3, "share_of_its_oxygens_on_Hf": 0.52}}, "Si_O_Si_bridges": 43, "oxygens_on_one_Si": 10, "O_O_bonds": 0}, "structure_from_the_learned_potentials": {"cell_angstrom": [10.5, 10.5, 29.0], "elements": "O O Si O O Si O O O O Si Si O Si O O Si Si Si O Si O O O Si Si O O O O Si Si O O O O Si O O O O O Si O Si Si O Si O O O O Si O O O O O O O O Si O Si Si Si O O Si O O O O O Hf O O O O O O Hf Hf Hf Hf O Hf Hf O O O O O O O Hf O Hf O O O O O O Hf O Hf Hf O O Hf O Hf O O O O O Hf Hf Hf O O Hf O O O Hf O O O Hf Hf O O Hf O O O O Hf Hf O O O O O O O Th O Th O Al O O O O O O O Th Al O Th Th Th", "tags": "10011100110111100111001010010100011010000001010000110001011001111111010121122121211112211111222221211221122211222122111111112222111221221211222211111111111111111111111", "positions_angstrom": [[0.862, 5.114, 11.676], [4.109, 6.675, 7.302], [1.584, 4.051, 7.825], [8.659, 9.42, 12.613], [2.499, 4.937, 15.211], [1.756, 3.925, 11.017], [2.352, 7.379, 5.548], [8.678, 5.124, 7.442], [4.034, 1.612, 10.221], [8.244, 3.674, 9.388], [1.629, 8.667, 6.269], [0.181, 6.089, 12.777], [9.865, 10.334, 14.886], [2.159, 9.039, 9.315], [6.273, 6.265, 12.868], [1.655, 8.47, 7.895], [7.398, 9.168, 8.358], [5.263, 7.58, 12.754], [7.347, 9.674, 11.596], [4.815, 5.794, 16.372], [3.836, 0.393, 6.126], [2.869, 3.189, 7.357], [9.178, 6.579, 12.286], [0.127, 3.354, 7.66], [7.734, 5.812, 12.189], [7.943, 5.652, 6.078], [7.91, 9.407, 5.258], [1.679, 8.077, 10.52], [6.96, 10.434, 7.438], [3.779, 9.361, 9.546], [5.672, 6.67, 7.721], [6.789, 10.482, 5.817], [5.194, 10.15, 5.576], [1.838, 0.182, 9.376], [10.407, 5.205, 14.111], [5.534, 3.272, 6.483], [8.876, 9.139, 14.283], [0.074, 8.82, 5.781], [6.182, 8.06, 8.417], [6.534, 6.389, 6.39], [7.602, 4.289, 5.205], [2.514, 9.981, 5.874], [3.943, 3.288, 6.127], [6.195, 8.576, 11.902], [9.007, 8.393, 5.984], [2.274, 8.153, 12.048], [3.984, 0.674, 7.732], [2.973, 6.073, 6.296], [8.116, 2.613, 7.108], [3.692, 1.853, 5.373], [1.262, 2.519, 11.645], [1.646, 4.185, 9.429], [9.042, 3.619, 7.956], [3.614, 4.779, 5.473], [7.008, 1.477, 5.172], [5.865, 3.513, 10.433], [8.846, 6.849, 5.431], [4.884, 2.415, 12.602], [7.443, 9.436, 14.989], [8.65, 8.45, 7.582], [5.913, 5.393, 8.689], [3.484, 0.471, 9.244], [6.684, 0.575, 12.089], [5.841, 1.291, 13.309], [4.533, 2.898, 11.1], [6.868, 4.549, 9.709], [1.287, 7.265, 13.027], [7.874, 4.403, 12.949], [7.038, 2.917, 5.942], [7.676, 9.602, 9.965], [1.665, 5.462, 7.047], [2.161, 9.663, 12.565], [0.517, 5.992, 23.821], [1.621, 5.836, 19.713], [2.735, 4.148, 19.677], [8.158, 7.733, 21.812], [5.437, 0.738, 22.008], [6.869, 2.597, 19.578], [8.202, 2.481, 23.767], [7.035, 5.202, 18.369], [0.512, 2.492, 23.826], [8.16, 7.96, 19.698], [5.409, 9.468, 18.607], [8.213, 4.252, 19.633], [5.296, 2.303, 18.232], [0.51, 9.494, 23.828], [6.91, 4.232, 23.394], [2.586, 7.514, 19.768], [9.354, 9.568, 20.114], [1.461, 0.9, 17.972], [4.023, 9.466, 20.146], [0.133, 2.558, 16.27], [8.158, 4.23, 21.809], [8.202, 9.478, 23.773], [5.437, 4.238, 22.004], [1.66, 7.743, 23.399], [0.187, 0.74, 22.01], [0.198, 2.531, 18.428], [2.908, 7.749, 21.812], [1.567, 9.202, 19.298], [8.983, 6.101, 20.186], [8.158, 0.729, 21.814], [5.437, 7.741, 22.006], [9.368, 2.446, 20.124], [2.665, 0.673, 19.65], [0.185, 7.742, 22.012], [4.322, 2.488, 22.293], [6.908, 7.733, 23.397], [0.939, 7.187, 16.84], [6.851, 9.629, 20.042], [1.658, 0.742, 23.402], [8.207, 5.977, 23.767], [9.573, 2.487, 22.296], [6.546, 3.002, 16.752], [5.761, 2.486, 23.821], [2.953, 9.494, 23.772], [4.087, 2.226, 20.058], [6.813, 2.14, 14.287], [3.784, 0.31, 15.855], [5.221, 5.997, 18.363], [2.133, 3.184, 15.986], [4.197, 6.051, 20.184], [4.391, 4.144, 18.467], [7.99, 0.792, 19.64], [2.908, 4.24, 21.808], [2.958, 5.993, 23.762], [2.955, 2.496, 23.77], [9.575, 5.986, 22.295], [9.062, 7.997, 17.854], [1.814, 3.776, 17.861], [5.15, 9.166, 16.53], [9.571, 9.489, 22.299], [6.906, 0.733, 23.399], [6.37, 7.672, 18.648], [5.764, 5.986, 23.818], [4.325, 5.989, 22.29], [7.17, 6.647, 15.722], [0.187, 4.237, 22.01], [3.972, 2.34, 16.378], [1.553, 2.454, 20.004], [1.662, 4.24, 23.396], [4.32, 9.49, 22.297], [5.76, 9.486, 23.825], [2.908, 0.747, 21.815], [2.241, 1.456, 14.733], [8.444, 4.109, 15.478], [9.521, 7.774, 14.806], [7.417, 5.748, 10.632], [4.972, 7.845, 14.322], [0.873, 0.912, 13.136], [3.773, 7.475, 12.108], [6.211, 4.48, 15.175], [2.331, 9.405, 15.968], [6.271, 8.221, 15.519], [4.036, 0.509, 18.056], [9.652, 2.256, 13.763], [6.601, 0.585, 18.023], [3.376, 4.015, 11.272], [9.272, 0.927, 17.953], [4.905, 0.333, 14.208], [3.637, 7.468, 18.043], [0.405, 9.455, 17.384], [9.25, 3.912, 13.903], [9.55, 4.228, 18.143], [8.46, 1.678, 15.872], [9.336, 6.18, 16.494], [2.915, 7.061, 15.826]]}, "structure_after_r2SCAN": {"cell_angstrom": [10.5, 10.5, 29.0], "elements": "O O Si O O Si O O O O Si Si O Si O O Si Si Si O Si O O O Si Si O O O O Si Si O O O O Si O O O O O Si O Si Si O Si O O O O Si O O O O O O O O Si O Si Si Si O O Si O O O O O Hf O O O O O O Hf Hf Hf Hf O Hf Hf O O O O O O O Hf O Hf O O O O O O Hf O Hf Hf O O Hf O Hf O O O O O Hf Hf Hf O O Hf O O O Hf O O O Hf Hf O O Hf O O O O Hf Hf O O O O O O O Th O Th O Al O O O O O O O Th Al O Th Th Th", "tags": "10011100110111100111001010010100011010000001010000110001011001111111010121122121211112211111222221211221122211222122111111112222111221221211222211111111111111111111111", "positions_angstrom": [[0.988, 5.155, 11.634], [4.109, 6.675, 7.302], [1.584, 4.051, 7.825], [8.827, 9.483, 12.474], [2.707, 4.856, 14.94], [1.855, 3.954, 10.986], [2.352, 7.379, 5.548], [8.678, 5.124, 7.442], [4.106, 1.639, 10.184], [8.272, 3.66, 9.385], [1.629, 8.667, 6.269], [0.32, 6.152, 12.718], [10.002, 10.34, 14.75], [2.2, 9.039, 9.303], [6.442, 6.25, 12.701], [1.655, 8.47, 7.895], [7.398, 9.168, 8.358], [5.417, 7.557, 12.614], [7.476, 9.711, 11.517], [4.976, 5.75, 16.173], [3.836, 0.393, 6.126], [2.869, 3.189, 7.357], [9.346, 6.651, 12.15], [0.127, 3.354, 7.66], [7.922, 5.852, 12.019], [7.943, 5.652, 6.078], [7.91, 9.407, 5.258], [1.756, 8.039, 10.485], [6.96, 10.434, 7.438], [3.818, 9.37, 9.522], [5.672, 6.67, 7.721], [6.789, 10.482, 5.817], [5.194, 10.15, 5.576], [1.872, 0.181, 9.387], [10.515, 5.233, 14.019], [5.534, 3.272, 6.483], [9.028, 9.142, 14.137], [0.074, 8.82, 5.781], [6.182, 8.06, 8.417], [6.534, 6.389, 6.39], [7.602, 4.289, 5.205], [2.514, 9.981, 5.874], [3.943, 3.288, 6.127], [6.347, 8.597, 11.826], [9.007, 8.393, 5.984], [2.447, 8.138, 11.973], [3.984, 0.674, 7.732], [2.973, 6.073, 6.296], [8.116, 2.613, 7.108], [3.692, 1.853, 5.373], [1.386, 2.535, 11.573], [1.694, 4.213, 9.407], [9.042, 3.619, 7.956], [3.614, 4.779, 5.473], [7.008, 1.477, 5.172], [5.948, 3.559, 10.444], [8.846, 6.849, 5.431], [4.973, 2.434, 12.565], [7.578, 9.394, 14.798], [8.65, 8.45, 7.582], [5.913, 5.393, 8.689], [3.514, 0.481, 9.252], [6.794, 0.616, 11.942], [5.964, 1.282, 13.192], [4.61, 2.925, 11.071], [6.925, 4.584, 9.682], [1.494, 7.258, 12.999], [8.099, 4.402, 12.672], [7.038, 2.917, 5.942], [7.775, 9.627, 9.898], [1.665, 5.462, 7.047], [2.372, 9.651, 12.463], [0.758, 5.955, 23.604], [1.855, 5.802, 19.522], [2.972, 4.121, 19.472], [8.398, 7.696, 21.595], [5.677, 0.701, 21.79], [7.107, 2.565, 19.371], [8.442, 2.444, 23.549], [7.268, 5.214, 18.194], [0.752, 2.455, 23.609], [8.37, 7.921, 19.487], [5.64, 9.455, 18.404], [8.438, 4.219, 19.424], [5.516, 2.278, 18.044], [0.75, 9.457, 23.61], [7.15, 4.195, 23.176], [2.815, 7.48, 19.569], [9.588, 9.521, 19.876], [1.693, 0.869, 17.759], [4.265, 9.435, 19.936], [0.345, 2.557, 16.064], [8.398, 4.193, 21.591], [8.442, 9.441, 23.555], [5.677, 4.2, 21.786], [1.9, 7.706, 23.181], [0.427, 0.703, 21.793], [0.444, 2.498, 18.223], [3.148, 7.712, 21.594], [1.807, 9.18, 19.115], [9.227, 6.065, 19.959], [8.398, 0.692, 21.597], [5.677, 7.704, 21.788], [9.614, 2.413, 19.912], [2.89, 0.634, 19.446], [0.425, 7.705, 21.794], [4.562, 2.451, 22.076], [7.148, 7.696, 23.18], [1.082, 7.117, 16.628], [7.084, 9.604, 19.836], [1.898, 0.705, 23.184], [8.447, 5.94, 23.55], [9.813, 2.45, 22.078], [6.766, 3.006, 16.589], [6.001, 2.449, 23.604], [3.193, 9.457, 23.554], [4.323, 2.192, 19.853], [6.966, 2.119, 14.136], [3.935, 0.265, 15.688], [5.435, 5.98, 18.148], [2.35, 3.14, 15.776], [4.432, 6.026, 19.971], [4.635, 4.116, 18.274], [8.226, 0.759, 19.436], [3.149, 4.203, 21.59], [3.198, 5.956, 23.545], [3.196, 2.458, 23.552], [9.815, 5.949, 22.078], [9.237, 7.978, 17.636], [2.055, 3.749, 17.65], [5.343, 9.144, 16.349], [9.811, 9.452, 22.081], [7.147, 0.696, 23.181], [6.575, 7.655, 18.447], [6.005, 5.949, 23.6], [4.565, 5.952, 22.072], [7.327, 6.61, 15.528], [0.427, 4.2, 21.792], [4.209, 2.323, 16.145], [1.792, 2.428, 19.799], [1.903, 4.203, 23.179], [4.561, 9.453, 22.079], [6.0, 9.448, 23.607], [3.148, 0.71, 21.597], [2.406, 1.377, 14.587], [8.556, 4.099, 15.241], [9.694, 7.776, 14.603], [7.567, 5.837, 10.466], [5.112, 7.794, 14.176], [0.976, 0.878, 13.016], [3.937, 7.434, 11.946], [6.305, 4.419, 14.974], [2.515, 9.325, 15.818], [6.435, 8.174, 15.349], [4.26, 0.497, 17.856], [9.792, 2.251, 13.598], [6.838, 0.567, 17.814], [3.473, 4.059, 11.225], [9.511, 0.888, 17.751], [5.064, 0.265, 14.045], [3.842, 7.421, 17.832], [0.581, 9.41, 17.238], [9.404, 3.907, 13.703], [9.724, 4.146, 17.897], [8.632, 1.733, 15.755], [9.474, 6.121, 16.327], [3.066, 7.004, 15.637]]}, "run_times": ["melt and quench of 2 cells with the learned potential PET-MAD, 64 runs (167 atoms): 3,600 to 5,682 s each on 4 vCPUs (AMD EPYC).", "r²SCAN relaxation, 127 runs (167 atoms): 162 to 1,112 s each on 16 vCPUs (AMD EPYC, Intel Xeon).", "HSE06 single point, 4 runs (167 atoms): 688 to 862 s each on 16 vCPUs (AMD EPYC, Intel Xeon)."]}